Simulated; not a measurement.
{"formula": "K3NaTe4", "space_group": "Immm", "property": "spin–orbit splittings at the band edges", "method": {"name": "r²SCAN with spin–orbit coupling", "program": "dft", "known_error": "In our tests on 11 semiconductors with no atom heavier than tellurium, r²SCAN's split-off energies were typically 5% under the measured ones (in Carrier and Wei, arXiv:cond-mat/0403409), while its gaps are usually too narrow, and its spin splittings have had only one test against measurement (Sakano et al., arXiv:1205.3005)."}, "notes": ["The bands, and so the gap, were made self-consistent with spin–orbit coupling, with no atom moved.", "The crystal has an inversion, which with time reversal keeps every level twofold, so no band's spins are split.", "Coordinates of k are in the reciprocal axes of the conventional cell."], "caution": "The crystal's structure or ground state is in some doubt; see the notes after the results.", "values": {"r²SCAN_gap_without_the_coupling_eV": 0.18, "r²SCAN_gap_with_the_coupling_eV": 0.13, "valence_top_at": "zone-boundary point k = (0, 0, 1)", "conduction_bottom_at": "near k = (0, 0.5, 0)", "valence_spin_splitting_meV": 0, "valence_spin_splitting_coefficient_α_eV_Å": 0, "conduction_spin_splitting_meV": 0, "conduction_spin_splitting_coefficient_α_eV_Å": 0}, "structure": {"cell": {"a": 5.146, "b": 6.509, "c": 19.222}, "sites": [["K", "2a", 0, 0, 0], ["K", "4j", 0.5, 0, 0.2946], ["Na", "2c", 0.5, 0.5, 0], ["Te", "8l", 0, 0.2865, 0.3749]], "relaxed_in": "r²SCAN+rVV10", "starting_structure": "a calculated one from the Alexandria database"}, "ground_state": {"method": "r²SCAN+rVV10", "program": "dft", "energy_above_hull_meV_per_atom": 88, "magnetic_order": "none"}, "notes_on_the_results": {"notes": ["Without the coupling, neither edge is a threefold level that lies clear of the other bands, so no split-off energy is given.", "The remaining notes are on the crystal's structure and ground state.", "In r²SCAN+rVV10, a gap as narrow as this crystal's is often half the real one, or less."]}, "run_times": {"this_property": ["r²SCAN single point, 2 runs (8 atoms): 11 s (36 k-points) and 20 s (144 k-points) on 4 vCPUs (Intel Xeon).", "r²SCAN single point with band energies (8 atoms, 72 k-points, bands at 94 k-points): 7 s on 16 vCPUs (AMD EPYC).", "r²SCAN single point with band energies, 2 runs (8 atoms, 72 k-points): 25 s (bands at 30 k-points) and 26 s (bands at 26 k-points) on 4 vCPUs (Intel Xeon).", "r²SCAN+SOC single point with band energies (8 atoms, 48 k-points, with a search for the band edges over many further k-points): 15 s on 16 vCPUs (Intel Xeon).", "Together these used 11 vCPU-minutes."]}}